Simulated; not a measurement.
{"formula": "Sc6Pd2S", "space_group": "P2_1/c", "property": "relaxed structure and formation energy", "method": {"name": "r²SCAN", "program": "dft", "known_error": "On alloys and other crystals with few anions or none in our tests, it missed measured formation enthalpies by 0.05 eV per atom and volumes by 1.5% on average. Its competing phases and elements may have used any of our builds. Put on one zero, their energies agreed within 0.13 meV per atom in nine of ten, but about one magnetic run in fifty ended in another state."}, "notes": ["A learned potential took the relaxation's first steps, and DFT finished it. No distortion of lower symmetry was looked for, except any that an order of spins or orbitals brings, so the crystal may be unstable against one.", "The hull is built from a list of measured and predicted phases of these elements, in the same method. Most of those were relaxed by a learned potential and then loosely by DFT, which in a few left the potential's cell as it was.", "In our tests the cohesive energies of 22 transition metals missed by 0.4 eV per atom on average, and a compound carries its elements' errors in proportion.", "The states at the Fermi level are averaged over about 0.1 eV.", "A label such as Sc1 counts that element's sites, in the structure's order.", "Our list of phases has no other structure of this formula, so none was compared."], "caution": "Some of these results are doubtful; see the notes after them.", "structure": {"cell": {"a": 6.065, "b": 6.727, "c": 10.994, "beta": 121.92}, "sites": [["Sc", "4e", 0.1201, 0.0371, 0.2571], ["Sc", "4e", 0.2416, 0.6706, 0.061], ["Sc", "4e", 0.4029, 0.19, 0.0646], ["Pd", "4e", 0.3095, 0.1052, 0.7558], ["S", "2a", 0, 0, 0]], "relaxed_in": "r²SCAN", "before_relaxation": {"source": "a calculated one from the Alexandria database", "space_group": "P2_1/c", "cell": {"a": 6.065, "b": 6.748, "c": 11.015, "beta": 122.21}, "sites": [["Sc", "4e", 0.121, 0.0325, 0.2567], ["Sc", "4e", 0.2404, 0.6709, 0.0606], ["Sc", "4e", 0.4018, 0.1902, 0.0619], ["Pd", "4e", 0.3095, 0.1056, 0.7543], ["S", "2a", 0, 0, 0]]}}, "values": {"formation_energy_eV_per_atom": -0.837, "energy_above_hull_meV_per_atom": 77, "cohesive_energy_eV_per_atom": 4.76, "band_gap_eV": 0.0, "states_at_fermi_level_per_eV_per_atom": 0.94, "unenhanced_sommerfeld_coefficient_mJ_per_K2_per_mol_of_atoms": 2.21, "density_g_per_cm3": 4.49, "volume_Å3_per_atom": 21.15, "magnetic_order": "ferromagnetic", "kind_of_order_is_decided_in_this_method": false, "net_moment_μB_per_formula_unit": 1.54, "dimensions_of_bonding": 3, "is_polar": false, "nearest_neighbours_Å": {"Sc–S": 2.5, "Sc–Pd": 2.67}, "neighbours": {"Sc1": "1 S at 2.53 Å, 2 Pd at 2.67 and 2.71 Å and 10 Sc at 3.32 to 3.64 Å", "Sc2": "1 S at 2.54 Å, 3 Pd (1 at 2.70, 1 at 2.82 and 1 at 3.34 Å) and 10 Sc at 3.25 to 3.62 Å", "Sc3": "1 S at 2.50 Å, 3 Pd (1 at 2.69, 1 at 2.81 and 1 at 3.18 Å) and 10 Sc at 3.25 to 3.62 Å", "Pd": "8 Sc (6 at 2.67 to 2.82 and 2 at 3.18 to 3.34 Å)", "S": "6 Sc (2 at 2.50, 2 at 2.53 and 2 at 2.54 Å) [SSc₆ octahedron]"}, "lowest_mixture_of_other_formulas": [{"formula": "Sc2Pd", "space_group": "Fd-3m", "share_of_atoms": 0.667, "formation_energy_eV_per_atom": -0.662, "structure_is_from": "the Materials Project"}, {"formula": "ScS", "space_group": "P6_3/mmc", "share_of_atoms": 0.222, "formation_energy_eV_per_atom": -2.123, "structure_is_by_analogy": true}, {"formula": "Sc", "share_of_atoms": 0.111}], "energy_above_that_mixture_meV_per_atom": 77}, "notes_on_the_results": {"notes": ["The formation energy is relative to hcp Sc (ferromagnetic in r²SCAN, unlike the real metal; the moments lower that metal by about 40 meV per Sc atom), fcc Pd (ferromagnetic in r²SCAN, unlike the real metal; the moments lower that metal by about 10 meV per Pd atom) and orthorhombic S₈.", "The magnetic order is undecided, since the lowest states are too close to rank with confidence. DFT often gives a metal weak moments that the real one lacks, so this one's may not be real."]}, "run_times": {"relaxation_and_ground_state": ["The learned potential PET-MAD, first guess at the structure, which DFT may not use (18 atoms): 10 s on 4 vCPUs (AMD EPYC).", "r²SCAN single point (18 atoms, 24 k-points, spin-polarised): 76 s on 4 vCPUs (Intel Xeon).", "r²SCAN single point, 13 runs (18 atoms): from 14 s (90 k-points, light settings) to 5.2 min (90 k-points, spin-polarised, light settings) on 16 vCPUs (Intel Xeon), summing to 20 min.", "r²SCAN relaxation, 2 runs (18 atoms, 96 k-points): 33 s (5 steps) and 2.9 min (spin-polarised, 7 steps) on 16 vCPUs (Intel Xeon).", "r²SCAN single point with band energies (18 atoms, 252 k-points, bands at 200 k-points, spin-polarised): 3.5 min on 16 vCPUs (Intel Xeon).", "Together these used 7.4 vCPU-hours."]}}